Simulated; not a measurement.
{"formula": "BaCuCrTe3", "space_group": "P2_1/m", "property": "electronic permittivity and Born charges", "method": {"name": "HSE06 perturbation theory, with the ions held, on the structure from r²SCAN+rVV10, in its magnetic order", "program": "dft", "known_error": "In our tests of HSE06 on 15 magnetic insulators, beside four in which it gave no value or didn't finish, the electronic permittivity was typically 6% from the measured one, and no crystal's mean error was much over 10%, except in two compounds of Eu, whose values were 20 and 51% too high."}, "notes": ["The structure's stability wasn't tested in HSE06.", "The remaining notes are on the crystal's structure and ground state.", "The ground state's band edges weren't searched for again with spin–orbit coupling, so its gap with that may be too wide. The ground state's two gaps alone don't show whether spin–orbit coupling has inverted the bands.", "r²SCAN+rVV10 can choose the wrong magnetic order, or give one to a crystal that really has none."], "caution": "Some of these results are doubtful; see the notes after them.", "structure": {"cell": {"a": 8.622, "b": 4.24, "c": 9.61, "beta": 105.93}, "sites": [["Ba", "2e", 0.1991, 0.25, 0.2606], ["Cu", "2e", 0.0665, 0.25, 0.5759], ["Cr", "2e", 0.6689, 0.25, 0.1496], ["Te", "2e", 0.1242, 0.25, 0.8657], ["Te", "2e", 0.5417, 0.25, 0.8551], ["Te", "2e", 0.7553, 0.25, 0.449]], "relaxed_in": "r²SCAN+rVV10", "starting_structure": "a calculated one from the Alexandria database"}, "values": {"electronic_permittivity": null, "refractive_index": null, "principal_refractive_indices": null, "birefringence": null, "reflectance_below_the_gap": null, "electronic_polarisability_Å3_per_formula_unit": null, "electronic_permittivity_tensor": null, "born_charges_e": null}, "ground_state": {"method": "r²SCAN+rVV10", "program": "dft", "energy_above_hull_meV_per_atom": 42, "magnetic_order": "antiferromagnetic", "kind_of_order_is_decided_in_this_method": false}, "notes_on_the_results": {"notes": ["The numbers that follow are only as calculated, and are too unsure to count as results. The response to a field didn't converge with the k-points of our usual mesh, and a run on a finer one gave no result.", "Electronic permittivity ε∞, with the ions held: 10.98 along b, and from 7.74 to 10.61 in the plane of a and c, with a mean of 9.78. Well below the gap and above the vibrations, the mean gives a refractive index of 3.127, and the birefringence is 0.533.", "Born charges in e, as means over directions: Ba +3.11 (principal values +2.62, +2.71 and +3.99), Cu +0.68 (principal values +0.20, +0.90 and +0.92), Cr +1.99 (principal values +0.61, +2.34 and +3.00), Te1 −2.20 (principal values −2.73, −2.39 and −1.48), Te2 −1.46 (principal values −1.91, −1.59 and −0.89), Te3 −2.11 (principal values −3.21, −1.90 and −1.21).", "Where the gap without exact exchange is narrow or closed, as it is here, HSE06's electronic permittivity can be far off.", "Spin–orbit coupling may invert the bands, and these values, which leave it out, could then be far off.", "The remaining notes are on the crystal's structure and ground state.", "The magnetic order is undecided, since the lowest states are too close to rank with confidence.", "Calculated moments can open a gap as narrow as this crystal's in one that is really a metal, as r²SCAN's do in TaSe₂, though a real gap may also be wider."]}, "run_times": {"this_property": ["HSE06 single point (24 atoms, 15 k-points, spin-polarised): 4.0 min on 16 vCPUs (Intel Xeon).", "HSE06 DFPT permittivity and Born charges with their ground state (24 atoms, 15 k-points, spin-polarised): 1.7 h on 32 vCPUs (AMD EPYC).", "PBEsol+U single point, 12 runs (24 atoms, spin-polarised): from 19 s (15 k-points, light settings) to 73 s (16 k-points) on 4 vCPUs, summing to 8.3 min.", "PBEsol+U single point (24 atoms, 140 k-points, spin-polarised): 92 s on 16 vCPUs (Intel Xeon).", "PBEsol+U search for the lowest filling of the orbitals, 2 runs (24 atoms, 6 k-points, spin-polarised, light settings): 31 to 49 s each on 4 vCPUs (Intel Xeon).", "PBEsol+U single point with band energies, 3 runs (24 atoms, 140 k-points, spin-polarised): from 86 s (bands at 25 k-points) to 3.8 min (bands at 124 k-points) on 16 vCPUs (Intel Xeon), summing to 6.7 min.", "HSE06 DFPT permittivity and Born charges with their ground state, out of memory (24 atoms, 48 k-points, spin-polarised): 4.9 h on 32 vCPUs (Intel Xeon).", "Together these used 215 vCPU-hours."]}}